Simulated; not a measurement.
{"formula": "CdAlBO4", "space_group": "I-4", "property": "band gap", "method": {"name": "HSE06, without phonons or spin–orbit coupling, but for the values that name the coupling", "program": "dft", "known_error": "In our tests on crystals other than halides to which it gave 4 to 6 eV, HSE06 missed 14 measured band gaps by 0.4 eV on average, nearly always too narrow, and 28 edges of absorption by as much, either way."}, "notes": ["Coordinates of k are in the reciprocal axes of the conventional cell."], "structure": {"cell": {"a": 4.751, "c": 7.016}, "sites": [["Cd", "2a", 0, 0, 0], ["Al", "2b", 0, 0, 0.5], ["B", "2c", 0, 0.5, 0.25], ["O", "8g", 0.1382, 0.2812, 0.3664]], "relaxed_in": "r²SCAN", "starting_structure": "a calculated one, made by putting other elements into a structure from the Materials Project or the Crystallography Open Database and relaxing it with the learned potential PET-OMat"}, "values": {"band_gap_eV": 4.85, "gap_type": "indirect", "valence_top_at": "zone-boundary point k = (0.5, 0, 0.5)", "conduction_bottom_at": "Γ", "least_direct_gap_eV": 5.31, "least_direct_gap_at": "Γ", "band_gap_with_spin_orbit_eV": 4.85}, "ground_state": {"method": "r²SCAN", "program": "dft", "energy_above_hull_meV_per_atom": 15, "band_gap_eV": 3.71, "magnetic_order": "none"}, "notes_on_the_results": {"notes": ["Spin–orbit coupling doesn't change the gap in r²SCAN on this structure, and so is taken not to change HSE06's."]}, "run_times": {"this_property": ["HSE06 single point (7 atoms, 4×4×4 k-mesh): 8 s on 16 vCPUs (Intel Xeon).", "r²SCAN+SOC single point with band energies (7 atoms, 5×5×5 k-mesh, with a search for the band edges over many further k-points): 8 s on 16 vCPUs (Intel Xeon).", "Together these used 4.3 vCPU-minutes.", "Of these, the runs added for a study of the band edges with spin–orbit coupling (methods run: r²SCAN+SOC) used 2.1 vCPU-minutes.", "A calculation may also rest on runs that weren't added for it."]}}